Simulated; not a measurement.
{"formula": "Y(CN2)F", "space_group": "Cmcm", "property": "band gap", "method": {"name": "HSE06, without phonons or spin–orbit coupling, but for the values that name the coupling", "program": "dft"}, "notes": ["Coordinates of k are in the reciprocal axes of the conventional cell."], "values": {"band_gap_eV": 4.08, "gap_type": "direct", "valence_top_at": "zone-boundary point k = (0, 1, 0)", "conduction_bottom_at": "zone-boundary point k = (0, 1, 0)", "least_direct_gap_eV": 4.08, "band_gap_with_spin_orbit_eV": 4.08}, "structure": {"cell": {"a": 3.49, "b": 9.076, "c": 7.433}, "sites": [["Y", "4c", 0, 0.2688, 0.25], ["C", "4a", 0, 0, 0], ["N", "8f", 0, 0.127, 0.5543], ["F", "4c", 0, 0.612, 0.25]], "relaxed_in": "r²SCAN", "starting_structure": "a calculated one from the Alexandria database"}, "ground_state": {"method": "r²SCAN", "program": "dft", "energy_above_hull_meV_per_atom": 17, "band_gap_eV": 3.29, "magnetic_order": "none"}, "notes_on_the_results": {"notes": ["Spin–orbit coupling doesn't change the gap in r²SCAN on this structure, and so is taken not to change HSE06's."], "on_the_method": {"known_error": "In our tests on ten ionic halides to which it gave 4 to 6 eV, HSE06 was 1.1 to 2.6 eV narrower than the measured band gap."}}, "run_times": {"this_property": ["HSE06 single point (10 atoms, 48 k-points): 8 s on 16 vCPUs (AMD EPYC).", "r²SCAN+SOC single point with band energies (10 atoms, 80 k-points, with a search for the band edges over many further k-points): 5 s on 16 vCPUs (AMD EPYC).", "Together these used 3.5 vCPU-minutes.", "Of these, the runs added for a study of the band edges with spin–orbit coupling (methods run: r²SCAN+SOC) used 80 vCPU-seconds.", "A calculation may also rest on runs that weren't added for it."]}}